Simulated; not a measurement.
{"material": "an amorphous solid of 51.0% B₂O₃, 40.0% BaO, 9.0% Al₂O₃ by moles", "nominal_atomic_percent": {"Al": 4.74, "B": 26.84, "Ba": 10.53, "O": 57.89}, "how_its_cells_were_made": "The learned potential PET-MAD-S 1.6 cooled 6 melts of about 101 atoms (starting temperature 3200 to 3700 K) at 89 to 100 K/ps, with its pressure corrected to DFT's, to 45% of their starting temperature, and then to 300 K in a few ps. VASP, in r²SCAN+rVV10 without spin, then relaxed each glass's atoms and volume at 0 K. Springs kept the hot anions from pairing. So fast a quench leaves more disorder than a real glass has, and the composition may really crystallise or unmix.", "cell": "Number 3 of 6. One cell's values scatter about the glass's.", "atoms_in_the_cell": {"Al": 4, "B": 28, "Ba": 11, "O": 59}, "structure": {"method": "A learned potential's quench, last relaxed in r²SCAN+rVV10 by our DFT code.", "cubic_cell_side_angstrom": 11.241, "positions_angstrom": {"Al": [[1.95, 1.5, 4.01], [1.93, 4.02, 8.08], [10.21, 0.8, 5.27], [9.01, 5.73, 6.69]], "B": [[7.2, 11.21, 2.44], [10.14, 7.59, 2.54], [8.8, 9.18, 9.56], [4.75, 5.95, 1.82], [2.52, 8.96, 9.79], [7.03, 4.9, 5.32], [8.72, 6.06, 4.03], [4.14, 2.7, 7.18], [0.48, 2.42, 6.49], [2.67, 5.12, 0.68], [4.45, 10.16, 0.88], [6.21, 1.9, 1.05], [9.41, 2.97, 7.5], [4.47, 3.61, 1.02], [3.69, 8.58, 7.59], [3.26, 3.62, 4.92], [0.3, 4.3, 0.66], [2.26, 6.88, 8.51], [0.78, 1.94, 9.01], [9.78, 8.22, 6.55], [10.81, 9.25, 4.55], [5.54, 7.87, 0.52], [7.18, 7.19, 10.08], [8.37, 10.27, 6.4], [0.2, 2.12, 1.96], [9.25, 1.12, 2.71], [3.37, 5.79, 3.85], [3.49, 10.44, 3.32]], "Ba": [[7.87, 4.84, 1.2], [0.94, 6.14, 5.59], [10.64, 6.66, 10.06], [5.92, 1.26, 4.93], [2.57, 1.14, 0.15], [0.54, 10.33, 7.99], [5.88, 8.32, 4.62], [6.59, 3.9, 8.44], [9.17, 0.98, 10.57], [1.95, 8.23, 1.82], [5.75, 10.68, 8.64]], "O": [[10.83, 8.25, 3.59], [10.08, 1.93, 1.92], [2.62, 3.12, 3.85], [5.06, 1.81, 7.57], [6.13, 8.03, 10.54], [1.32, 5.3, 0.48], [3.53, 4.98, 5.02], [10.21, 2.41, 6.47], [3.22, 3.88, 0.48], [10.82, 10.54, 4.34], [9.94, 7.08, 7.29], [0.77, 3.15, 1.28], [5.82, 6.78, 1.3], [3.55, 9.21, 3.79], [4.81, 10.91, 11.1], [7.28, 5.76, 6.42], [2.17, 6.22, 3.49], [8.64, 2.26, 8.33], [6.31, 1.02, 2.13], [10.3, 4.53, 0.3], [0.91, 1.6, 7.65], [6.55, 3.69, 5.47], [8.53, 0.2, 1.99], [7.11, 10.67, 6.27], [7.98, 10.22, 9.64], [4.66, 8.79, 1.04], [0.42, 0.96, 9.85], [9.09, 1.36, 4.02], [3.64, 3.67, 8.03], [8.3, 7.83, 9.61], [9.49, 11.04, 6.55], [0.69, 1.55, 5.29], [1.17, 3.18, 9.41], [1.6, 5.72, 8.38], [4.88, 2.33, 0.87], [9.62, 5.81, 5.01], [6.8, 10.24, 3.21], [3.48, 6.15, 1.03], [3.73, 2.7, 5.84], [3.23, 0.33, 4.09], [5.21, 4.54, 1.65], [8.58, 8.83, 6.4], [10.57, 7.6, 1.31], [2.88, 7.43, 7.41], [3.24, 9.42, 8.66], [7.46, 5.49, 4.06], [7.16, 5.85, 10.12], [1.03, 1.21, 2.53], [3.62, 10.71, 1.91], [7.17, 2.41, 0.3], [2.14, 7.59, 9.69], [9.44, 4.36, 7.62], [2.07, 9.73, 10.73], [10.15, 9.24, 9.44], [4.73, 8.88, 6.89], [10.92, 8.68, 5.88], [8.99, 6.82, 2.92], [1.09, 3.7, 6.56], [4.54, 6.18, 3.23]]}}, "density": {"method": "The volume that VASP's r²SCAN+rVV10 gave after the learned potential's quench.", "known_error": "It was 4% from the measured density (root mean square) in 45 oxide glasses and dense films.", "g_per_cm3": 3.35}, "thermal_conductivity": {"method": "Calculated by the harmonic theory of Allen and Feldman, in r²SCAN+rVV10 without spin, by our plane-wave PAW DFT code. That relaxed the cell's atoms again at its volume, to 0.003 eV/Å, and found its force constants by perturbation theory, at 500 eV and Γ. They were interpolated to 4×4×4 wavevectors, with the long-ranged forces of the Born charges. A mode's diffusivity sums its couplings to the others by the heat flux, and we gave that sum's delta function a Gaussian's standard deviation of 1.6 meV, which is four spacings of the lower half of the modes. The modes have Bose–Einstein statistics, and the structure is frozen at every temperature. Anharmonicity, the long free paths of sound waves, any electrons' heat and a film's interfaces are left out.", "known_error": "It usually reads low, and it failed its check on films. For about 55 bulk oxide glasses at room temperature, it gave a median 0.8 of the measured value, and 0.65 to 1.1 for eight in ten. About a quarter of those were measured as diffusivities, which we multiplied by our own heat capacities. For 19 oxide and nitride films the median was 0.8 too, but that range was 0.5 to 1.6, and it predicted the changes between one laboratory's films no better than assuming none. In–Zn and In–Ga–Zn oxides read 0.45 to 0.75, and no oxide of Hf or Zr could be checked. Other temperatures are nearly unchecked, and the cold values can be much lower still, as Si₃N₄'s was at 100 K.", "at_300_k_w_per_m_k": 0.413, "along_x_y_and_z_at_300_k_w_per_m_k": [0.416, 0.491, 0.332], "by_temperature_w_per_m_k": {"100 K": 0.274, "150 K": 0.326, "200 K": 0.361, "250 K": 0.389, "300 K": 0.413, "400 K": 0.452, "500 K": 0.481, "600 K": 0.503}}, "dielectric_response": {"method": "Perturbation theory in r²SCAN+rVV10 by our DFT code, on a shifted 2×2×2 mesh, with the ions' part from the harmonic modes at Γ. One soft mode can dominate that part in a cell.", "known_error": "These weren't themselves checked against measurements. In 356 oxide cells both constants were a median 2% above those of a method in VASP, whose static constant erred by about 25% against measured oxides. That one was 1.6 to 1.8 times too high for five of nine films with much La or Zr, and only 0.4 to 0.6 of the four highest measured constants, those of Nb₂O₅, SrTa₂O₆, LaLuO₃ and a bismuth borate.", "electronic_dielectric_constant": 2.56, "static_dielectric_constant": 7.1, "mean_born_charges_e": {"Al": 2.72, "B": 2.13, "Ba": 2.63, "O": -1.68}}, "run_times": ["r²SCAN+rVV10 relaxation, perturbation theory with a field and Allen–Feldman sums in our DFT code (102 atoms): 604 s on 16 vCPUs (AMD EPYC)."]}